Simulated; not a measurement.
{"formula": "NaSm3Ti2Sb2O14", "space_group": "C2/m", "property": "relaxed structure and formation energy", "method": {"name": "r²SCAN", "program": "our DFT code", "known_error": "On compounds of trivalent lanthanides with 4f in the core in our tests, it missed measured volumes by 1.5% and five formation enthalpies by 0.1 eV per atom on average. Its competing phases and elements may have used any of our builds. Put on one zero, their energies agreed within 0.13 meV per atom in nine of ten, but about one magnetic run in fifty ended in another state."}, "notes": ["A learned potential took the relaxation's first steps, and DFT finished it. No distortion of lower symmetry was looked for, except any that an order of spins or orbitals brings, so the crystal may be unstable against one.", "The values with spin–orbit coupling rest on a further run, with no atom moved. All the others leave it out.", "The hull is built from a list of measured and predicted phases of these elements, in the same method. Most of those were relaxed by a learned potential and then loosely by DFT, which in a few left the potential's cell as it was.", "A label such as Sm1 counts that element's sites, in the structure's order.", "The relaxed crystal is itself among the listed phases, one from the Materials Project.", "Sm is calculated as trivalent, with its 4f electrons held in the core, so their moment and levels are left out. Its PAW file is pslibrary's, regenerated with an added f projector that was set by agreement with VASP.", "Holding 4f in the core leaves false steps in formation energy from one lanthanide to the next. In our tests against measurement, and relative to La₂O₃, the sesquioxides in plain r²SCAN are bound too weakly by 0.4 eV for each Pr, 0.25 for Nd and 0.1 for Sm, and too strongly by up to 0.1 for Tb to Er and 0.2 for Tm. Gd's and Lu's, with 4f in the valence, are 0.15 and 0.2 too weak on that scale. The steps are smaller in alloys. The energy above the hull mostly cancels these steps. A frozen 4f shell overstates the lanthanides' contraction. In our r²SCAN tests against measured cells, insulators' volumes were typically 2% too large with Pr or Nd and 1 to 2% too small with Dy to Tm, against 0.5% too large with Y, La or Lu. Sm's empty 4f level may really lie below the conduction band, and narrow the gap.", "The gap in r²SCAN is usually too narrow, unless a real 4f level lies inside it.", "Its values with spin–orbit coupling are our DFT code's without it, plus the changes that VASP finds in r²SCAN, since our DFT code can't add it with our PAW files that hold 4f electrons in the core."], "structure": {"cell": {"a": 12.502, "b": 7.36, "c": 7.217, "beta": 124.5}, "sites": [["Na", "2a", 0, 0, 0], ["Sm", "2c", 0, 0, 0.5], ["Sm", "4e", 0.25, 0.25, 0], ["Ti", "2b", 0, 0.5, 0], ["Ti", "2d", 0, 0.5, 0.5], ["Sb", "4f", 0.25, 0.25, 0.5], ["O", "4i", 0.1284, 0, 0.8736], ["O", "4i", 0.1738, 0, 0.4286], ["O", "4i", 0.4292, 0, 0.1819], ["O", "8j", 0.1235, 0.2999, 0.5756], ["O", "8j", 0.1297, 0.3092, 0.1797]], "relaxed_in": "r²SCAN", "before_relaxation": {"source": "a calculated one from the Alexandria database", "space_group": "C2/m", "cell": {"a": 12.631, "b": 7.435, "c": 7.284, "beta": 124.53}, "sites": [["Na", "2a", 0, 0, 0], ["Sm", "2c", 0, 0, 0.5], ["Sm", "4e", 0.25, 0.25, 0], ["Ti", "2b", 0, 0.5, 0], ["Ti", "2d", 0, 0.5, 0.5], ["Sb", "4f", 0.25, 0.25, 0.5], ["O", "4i", 0.1299, 0, 0.8727], ["O", "4i", 0.1719, 0, 0.427], ["O", "4i", 0.4302, 0, 0.1828], ["O", "8j", 0.1235, 0.2997, 0.5769], ["O", "8j", 0.1296, 0.3088, 0.1781]]}}, "values": {"formation_energy_eV_per_atom": -2.936, "energy_above_hull_meV_per_atom": 0, "band_gap_eV": 2.9, "gap_is_direct": true, "least_direct_gap_eV": 2.9, "density_g_per_cm3": 6.29, "volume_Å3_per_atom": 12.44, "magnetic_order_without_4f_moments": "none", "formation_energy_with_spin_orbit_eV_per_atom": -2.929, "band_gap_with_spin_orbit_eV": 2.85, "least_direct_gap_with_spin_orbit_eV": 2.85, "dimensions_of_bonding": 3, "is_polar": false, "nearest_neighbours_Å": {"Ti–O": 1.94, "Sb–O": 1.96, "Sm–O": 2.22, "Na–O": 2.25}, "neighbours": {"Na": "8 O (2 at 2.25, 2 at 2.58 and 4 at 2.67 Å, the nearest two 180° apart)", "Sm1 and Sm2": "8 O (2 at 2.22 to 2.23 and 6 at 2.50 to 2.61 Å, the nearest two 180° apart)", "Ti1 and Ti2": "6 O at 1.94 to 1.97 Å [TiO₆ octahedron, angles 84 to 96°]", "Sb": "6 O (2 at 1.96, 2 at 1.98 and 2 at 2.00 Å) [SbO₆ octahedron, angles 84 to 96°]", "O1": "3 Sm (1 at 2.22 and 2 at 2.23 Å) and 1 Na at 2.25 Å", "O2": "2 Sb at 2.00 Å (134° apart), 1 Sm at 2.50 Å and 1 Na at 2.58 Å", "O3": "2 Ti at 1.94 and 1.96 Å (136° apart) and 2 Sm at 2.61 Å", "O4": "1 Ti at 1.97 Å, 1 Sb at 1.98 Å (Ti–O–Sb 133°) and 2 Sm at 2.56 and 2.57 Å", "O5": "1 Sb at 1.96 Å, 1 Ti at 1.97 Å (Sb–O–Ti 137°), 1 Sm at 2.52 Å and 1 Na at 2.67 Å"}, "shortest_distances_of_other_pairs_Å": {"Na–Sm": 3.61, "Sm–Sb": 3.61, "Ti–Ti": 3.61, "Sm–Ti": 3.63, "Ti–Sb": 3.63, "Na–Sb": 3.66, "Sm–Sm": 3.66, "Na–Ti": 3.68, "Sb–Sb": 3.68}, "lowest_mixture_of_other_formulas": [{"formula": "Sm2Ti2O7", "space_group": "P2_1", "share_of_atoms": 0.5, "formation_energy_eV_per_atom": -3.631, "structure_is_by_analogy": true}, {"formula": "SmSbO4", "space_group": "P2_1/c", "share_of_atoms": 0.273, "formation_energy_eV_per_atom": -2.592, "structure_is_from": "the Materials Project"}, {"formula": "NaSbO3", "space_group": "R-3", "share_of_atoms": 0.227, "formation_energy_eV_per_atom": -1.789, "structure_is_from": "the Materials Project"}], "energy_above_that_mixture_meV_per_atom": -8}, "notes_on_the_results": {"notes": ["Through its 8 O, Na shares edges with 6 Sm, 2 Ti and 4 Sb. Through its 8 O, Sm1 shares edges with 2 Na, 4 Sm, 2 Ti and 4 Sb. Through its 8 O, Sm2 shares edges with 2 Na, 4 Sm, 4 Ti and 2 Sb. Through its 6 O, Ti1 shares edges with 2 Na and 4 Sm, and corners with 2 Ti (Ti–O–Ti 136°) and 4 Sb. Through its 6 O, Ti2 shares edges with 6 Sm, and corners with 2 Ti (Ti–O–Ti 136°) and 4 Sb. Through its 6 O, Sb shares edges with 2 Na and 4 Sm, and corners with 4 Ti and 2 Sb (Sb–O–Sb 134°).", "The formation energy is relative to bcc Na, rhombohedral Sm, ω-Ti (lower in r²SCAN than its usual form), rhombohedral Sb and O₂ molecules.", "Another structure of this formula, one from the Materials Project in space group P2/c, lies 3 meV per atom below the crystal, which counts as a tie, and has nearly the same volume.", "No moments survive from a start with parallel spins.", "The band gap is direct, at Γ.", "In VASP's r²SCAN, the gap with spin–orbit coupling is 2.84 eV, against 2.89 eV without it."]}, "run_times": {"relaxation_and_ground_state": ["The learned potential PET-OMat, first guess at the structure, which DFT may not use (22 atoms): 7 s on 4 vCPUs (Intel Xeon).", "Our DFT code, r²SCAN single point, 2 runs (22 atoms): 9 s (45 k-points, spin-polarised) and 9 s (5×5×5 k-mesh) on 16 vCPUs (Intel Xeon).", "Our DFT code, r²SCAN relaxation (22 atoms, 45 k-points, 5 steps): 9 s on 16 vCPUs (Intel Xeon).", "Our DFT code, r²SCAN single point with band energies (22 atoms, 45 k-points, bands at 77 k-points): 13 s on 16 vCPUs (Intel Xeon).", "Our DFT code, r²SCAN single point with band energies (22 atoms, 45 k-points, bands at 15 k-points): 13 s on 4 vCPUs (AMD EPYC)."]}}